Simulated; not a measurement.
{"formula": "Rb2LiCrBr6", "space_group": "P-3m1", "property": "relaxed structure and formation energy", "method": {"name": "r²SCAN+U+rVV10 (U = 1 eV on Cr)", "program": "dft", "known_error": "On oxides and halides with a U in our tests, it missed measured formation enthalpies by 0.03 eV per atom and volumes by 2% on average. Its competing phases and elements may have used any of our builds. Put on one zero, their energies agreed within 0.13 meV per atom in nine of ten, but about one magnetic run in fifty ended in another state."}, "notes": ["A learned potential took the relaxation's first steps, and DFT finished it. No distortion of lower symmetry was looked for, except any that an order of spins or orbitals brings, so the crystal may be unstable against one.", "The hull is built from a list of measured and predicted phases of these elements, in the same method. Most of those were relaxed by a learned potential and then loosely by DFT, which in a few left the potential's cell as it was.", "The energies of the metals with a U, and of O₂, F₂ and Cl₂, each have a shift that is fitted to measured formation enthalpies.", "The formation energy is relative to bcc Rb, bcc Li, Cr's fitted energy and solid Br₂.", "Our list of phases has no other structure of this formula, so none was compared.", "Its gap is called direct or indirect in the zone of the magnetic cell, which is twice as large as the crystal's primitive cell and folds its bands.", "In our tests on five chlorides and bromides, the gap in r²SCAN with a U was up to 1.5 eV too narrow.", "r²SCAN+U+rVV10 can choose the wrong magnetic order, or give one to a crystal that really has none."], "values": {"formation_energy_eV_per_atom": -1.582, "energy_above_hull_meV_per_atom": 0, "band_gap_eV": 2.12, "gap_is_direct": false, "least_direct_gap_eV": 2.21, "density_g_per_cm3": 4.06, "volume_Å3_per_atom": 28.98, "magnetic_order": "antiferromagnetic", "kind_of_order_is_decided_in_this_method": true, "net_moment_μB_per_formula_unit": 0.0, "dimensions_of_bonding": 3, "is_polar": false, "nearest_neighbours_Å": {"Cr–Br": 2.52, "Li–Br": 2.65, "Rb–Br": 3.65}, "neighbours": {"Rb": "12 Br (9 at 3.65 and 3 at 3.98 Å) [RbBr₁₂ anticuboctahedron]", "Li": "6 Br at 2.65 Å [LiBr₆ octahedron, angles 84 to 96°]", "Cr": "6 Br at 2.52 Å [CrBr₆ octahedron]", "Br": "1 Cr at 2.52 Å, 1 Li at 2.65 Å and 4 Rb (3 at 3.65 and 1 at 3.98 Å)"}, "shortest_distances_of_other_pairs_Å": {"Li–Cr": 3.15}, "lowest_mixture_of_other_formulas": [{"formula": "Rb3Cr2Br9", "space_group": "P6_3/mmc", "share_of_atoms": 0.7, "formation_energy_eV_per_atom": -1.465, "structure_is_by_analogy": true}, {"formula": "LiBr", "space_group": "Fm-3m", "share_of_atoms": 0.15, "formation_energy_eV_per_atom": -1.736, "structure_is_from": "the Materials Project"}, {"formula": "Rb2LiBr3", "space_group": "Pnma", "share_of_atoms": 0.15, "formation_energy_eV_per_atom": -1.908, "structure_is_from": "Alexandria"}], "energy_above_that_mixture_meV_per_atom": -10}, "structure": {"cell": {"a": 7.294, "c": 6.29}, "sites": [["Rb", "2d", "1/3", "2/3", 0.2646], ["Li", "1a", 0, 0, 0], ["Cr", "1b", 0, 0, 0.5], ["Br", "6i", 0.1626, 0.8374, 0.733]], "relaxed_in": "r²SCAN+U+rVV10 (U = 1 eV on Cr)", "before_relaxation": {"source": "a calculated one, made by putting other elements into a structure from the Materials Project or the Crystallography Open Database and relaxing it with the learned potential PET-OMat", "space_group": "P-3m1", "cell": {"a": 7.554, "c": 6.533}, "sites": [["Rb", "2d", "1/3", "2/3", 0.2935], ["Li", "1a", 0, 0, 0], ["Cr", "1b", 0, 0, 0.5], ["Br", "6i", 0.1569, 0.8431, 0.7279]]}}, "notes_on_the_results": {"notes": ["Through its 6 Br, Li shares faces with 2 Cr. Through its 6 Br, Cr shares faces with 2 Li. That count leaves out Rb.", "The relaxed crystal is itself among the listed phases, one from our own calculations.", "Occupations of the d shells' natural orbitals, out of 1 for each spin, with U = 1 eV on Cr: Cr, majority 0.99 × 3, 0.42 × 2 and minority 0.26 × 2, 0.08, 0.07 × 2."]}, "run_times": {"relaxation_and_ground_state": ["r²SCAN+U+rVV10 single point, 3 runs (spin-polarised): from 18 s (10 atoms, 36 k-points) to 24 s (20 atoms, 24 k-points, light settings) on 4 vCPUs (Intel Xeon), summing to 61 s.", "r²SCAN+U+rVV10 single point, 5 runs (spin-polarised): from 6 s (10 atoms, 6×6×6 k-mesh) to 27 s (20 atoms, 108 k-points) on 16 vCPUs, summing to 63 s.", "r²SCAN+U+rVV10 relaxation (10 atoms, 36 k-points, spin-polarised, 6 steps): 11 s on 16 vCPUs (Intel Xeon).", "r²SCAN+U+rVV10 single point (10 atoms, 48 k-points, light settings): 14 s on 4 vCPUs (Intel Xeon).", "r²SCAN+U+rVV10 single point with band energies, 2 runs (20 atoms, 108 k-points, spin-polarised): 48 s (bands at 27 k-points) and 63 s (bands at 46 k-points) on 16 vCPUs (Intel Xeon).", "Together these used 54 vCPU-minutes."]}}